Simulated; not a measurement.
{"formula": "Zr5TaN6", "space_group": "C2/m", "property": "optical response and colour of a metal", "method": {"name": "r²SCAN", "program": "dft", "known_error": "In our tests on 21 metals, its reflectance near 633 nm missed the measured one by 4 percentage points in the median, but by 19 to 28 in copper, TiN and AuAl₂, and in an earlier test by 38 in VN."}, "notes": ["The spectrum is that of independent particles, without local fields or spin–orbit coupling. The free electrons' damping isn't calculated, but taken as 0.1 eV. The transitions between bands are smeared by 0.1 eV, and their lifetimes, which would smooth peaks and dips, are left out.", "A reflectance is a flat surface's at normal incidence, and the colour is that of its mirror reflection in daylight. They and ε are means over polarisations. The film is free-standing and has that mean ε, and the sunlight is AM1.5G. The sphere is far smaller than the wavelength, and a value for a range is a mean over photon energy.", "The lowest plasmon is taken as the first energy at which ε₁ rises through zero with an ε₂ under 2, or under 5 if that zero is sharp. The strongest peak of energy loss can lie far higher."], "structure": {"cell": {"a": 5.569, "b": 9.656, "c": 5.575, "beta": 109.5}, "sites": [["Zr", "2a", 0, 0, 0], ["Zr", "4g", 0, 0.3333, 0], ["Zr", "4h", 0, 0.1659, 0.5], ["Ta", "2d", 0, 0.5, 0.5], ["N", "4i", 0.2548, 0, 0.7477], ["N", "8j", 0.2453, 0.3358, 0.7444]], "relaxed_in": "r²SCAN", "starting_structure": "a calculated one from the Alexandria database"}, "values": {"unscreened_plasma_energy_of_free_electrons_eV": 8.09, "least_unscreened_plasma_energy_over_polarisations_eV": 7.99, "polarisation_of_plasmon_and_onset": "none, as they are those of the mean ε", "lowest_plasmon_eV": 3.52, "interband_onset_eV": null, "width_of_clear_window_above_plasmon_eV": 0.0, "reflectance_percent": {"450 nm": 82, "550 nm": 92, "633 nm": 94, "650 nm": 95}, "permittivity_at_633_nm": {"ε1": -17, "ε2": 2.2}, "interband_ε2": {"0.5 eV": 53, "0.75 eV": 15, "1 eV": 6.5, "1.25 eV": 3.4, "1.5 eV": 2.0, "2 eV": 1.3, "3 eV": 1.1, "5 eV": 3.6}, "plasmonic_quality_−ε1/ε2_at_633_nm": 7.7, "colour_CIELAB": {"L*": 97, "a*": -1, "b*": 7, "C*": 7}, "sunlight_absorbed_by_an_opaque_piece_percent": 10, "daylight_through_a_10_nm_film_percent": 57, "width_of_hyperbolic_range_eV": 0.0, "absorption_of_a_small_sphere_in_water_um2_per_um3": {"400 to 700 nm": 61, "700 to 1350 nm": 0.58}, "mean_interband_ε2_from_800_to_2500_nm": 11}, "ground_state": {"method": "r²SCAN", "program": "dft", "energy_above_hull_meV_per_atom": 72, "magnetic_order": "none"}, "notes_on_the_results": {"notes": ["The free electrons' plasma energy is 8.09 eV (8.2 at 51° from c, 8.0 along b and 8.0 at 31° from a). With the transitions between bands, the lowest plasmon lies at 3.52 eV, where the mean ε₁ rises through zero and ε₂, with the free electrons' part, is 1.2.", "The mean ε₂ of the transitions between bands is already over 1 at 0.3 eV, the lowest energy that is looked at, so no onset is given. It is over 1 at the plasmon, so no clear window, in which it would stay under 1, opens there.", "Between 0.5 and 5 eV, a small sphere of it in water absorbs with its most prominent peak at 2.95 eV, where its cross-section for each volume is 235 μm² per μm³ and ε is −3.5 + 1.3i. The sphere's plasmon needs ε₁ near −3.5 and a small ε₂."]}, "run_times": {"this_property": ["r²SCAN single point with independent-particle optics (12 atoms, 8×8×8 k-mesh, 76 empty bands): 32 min on 16 vCPUs (AMD EPYC)."]}}